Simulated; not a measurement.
{"formula": "Fe2SbTe3", "space_group": "Pm", "property": "electric field gradients and quadrupole couplings", "method": {"name": "r²SCAN", "program": "dft", "known_error": "In our tests on 74 crystals, none a known magnet or with a U, 83 quadrupole couplings lay typically 10% from the measured ones, but small ones can be far off, and in four salts with nearly degenerate d orbitals Fe's Mössbauer splittings were mostly 1.6 to 3 times too large."}, "notes": ["The gradients are for atoms at rest. Vzz is the tensor's principal value of largest size. A coupling is the size of eQVzz/h, for the isotope's tabulated quadrupole moment Q (Stone, IAEA, INDC(NDS)-0833, 2021). A site's number counts its element's sites in the structure's order.", "Spin–orbit coupling is left out, which can move the gradients at and beside Sb and Te. In our tests it moved some heavy elements' by next to nothing, and Bi's in Bi₂Se₃ by over half.", "The gradients are those of the magnetic state, whose order, uneven filling of the orbitals or slight distortion can give a site a gradient or an asymmetry that the structure's symmetry forbids. Where it makes a site's atoms differ, the largest is given. An NQR line leaves out the hyperfine field of that order, which would split it.", "The remaining notes are on the crystal's structure and ground state.", "r²SCAN can give a metal moments that are too large, or that the real one lacks, and can choose the wrong order."], "caution": "Some of these results are doubtful; see the notes after them.", "values": {"sites": {"Fe1": {"Vzz_1e21_V_per_m2": 1.72, "asymmetry": 0.88}, "Fe2": {"Vzz_1e21_V_per_m2": -8.23, "asymmetry": 0.31}, "Sb": {"Vzz_1e21_V_per_m2": 28.2, "asymmetry": 0.59, "Vzz_axis": "at 80° to its shortest bond (to Fe)", "isotope": "121Sb", "quadrupole_coupling_size_MHz": 370, "highest_NQR_line_MHz": 105}, "Te1": {"Vzz_1e21_V_per_m2": 13.6, "asymmetry": 0.22}, "Te2": {"Vzz_1e21_V_per_m2": 32.5, "asymmetry": 0.33}, "Te3": {"Vzz_1e21_V_per_m2": 32.0, "asymmetry": 0.29}}}, "structure": {"cell": {"a": 5.342, "b": 3.8, "c": 6.322, "beta": 90.85}, "sites": [["Fe", "1a", 0, 0, 0], ["Fe", "1b", 0.4972, 0.5, 0.5024], ["Sb", "1a", 0.783, 0, 0.3543], ["Te", "1a", 0.2053, 0, 0.6394], ["Te", "1b", 0.2756, 0.5, 0.139], ["Te", "1b", 0.7204, 0.5, 0.8642]], "relaxed_in": "r²SCAN", "starting_structure": "a calculated one from the Materials Project"}, "ground_state": {"method": "r²SCAN", "program": "dft", "energy_above_hull_meV_per_atom": 96, "magnetic_order": "antiferromagnetic", "kind_of_order_is_decided_in_this_method": false}, "notes_on_the_results": {"notes": ["By Löwdin's projections, Sb's p orbital along the axis of Vzz holds 0.94 electrons, and the two across it 1.21 each on average. These counts move charge from anions to cations, so they compare only between sites with like neighbours, and to about 0.03 electron. In our tests such counts followed large changes of a gradient, but not always those of about 10%.", "At Fe1, Fe2, Te1, Te2 and Te3, a coarser mesh of k-points may change the gradient by up to a quarter, or by 0.04 × 10²¹ V/m² where it is small.", "Where the asymmetry is near 1, Vzz's sign and axis say little.", "The remaining notes are on the crystal's structure and ground state.", "The magnetic order is undecided, since the lowest states are too close to rank with confidence."]}, "run_times": {"this_property": ["r²SCAN single point with electric field gradients, 2 runs (12 atoms, spin-polarised): 96 s (336 k-points) and 3.6 min (720 k-points) on 16 vCPUs (Intel Xeon).", "r²SCAN single point (12 atoms, 336 k-points, spin-polarised): 77 s on 16 vCPUs (AMD EPYC).", "Together these used 1.7 vCPU-hours."]}}